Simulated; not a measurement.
{"formula": "KNa3Al4Ge4O16", "space_group": "P2_1", "property": "effective masses", "method": {"name": "r²SCAN without spin–orbit coupling or phonons, as the bare bands' conductivity masses, averaged over each edge's carriers at 300 K", "program": "The DFT code and BoltzTraP2 26.3.1", "known_error": "We have no test on bands as narrow as its holes', whose masses depend strongly on the functional, and whose real carriers often hop as small polarons, while in our tests the electrons' masses of 12 semiconductors were 8% off HSE06's."}, "notes": ["A carrier's mass is the harmonic mean over directions.", "The distance to the next band is the least at one k-point, among the states within 0.1 eV of the edge.", "A density-of-states mass gives the effective density of states at 300 K, and can lie under the conductivity mass where a band isn't parabolic.", "The remaining notes are on the crystal's structure and ground state.", "The gap in r²SCAN is typically 20 to 30% too narrow, by our tests."], "structure": {"cell": {"a": 9.999, "b": 8.589, "c": 10.191, "beta": 118.79}, "sites": [["K", "2a", 0.0157, -0.0009, 0.0093], ["Na", "2a", 0.0104, 0.5028, 0.4345], ["Na", "2a", 0.4294, 0.0009, 0.4536], ["Na", "2a", 0.4345, 0.5024, 0.0026], ["Al", "2a", 0.0898, 0.8146, 0.3452], ["Al", "2a", 0.2477, 0.8105, 0.9027], ["Al", "2a", 0.318, 0.3208, 0.2384], ["Al", "2a", 0.3517, 0.3121, 0.6639], ["Ge", "2a", 0.0893, 0.1901, 0.344], ["Ge", "2a", 0.2467, 0.1941, 0.901], ["Ge", "2a", 0.3182, 0.6828, 0.2402], ["Ge", "2a", 0.352, 0.693, 0.6654], ["O", "2a", 0.0204, 0.0029, 0.3437], ["O", "2a", 0.0539, 0.819, 0.7712], ["O", "2a", 0.0541, 0.1847, 0.7694], ["O", "2a", 0.1666, 0.2676, 0.5239], ["O", "2a", 0.1674, 0.7351, 0.525], ["O", "2a", 0.2242, 0.1743, 0.2821], ["O", "2a", 0.2244, 0.8303, 0.2817], ["O", "2a", 0.262, 0.3113, 0.0473], ["O", "2a", 0.2579, 0.5019, 0.2691], ["O", "2a", 0.2655, 0.6928, 0.0502], ["O", "2a", 0.3089, 0.0032, 0.957], ["O", "2a", 0.3615, 0.2837, 0.8384], ["O", "2a", 0.3622, 0.7197, 0.8395], ["O", "2a", 0.4026, 0.5031, 0.6494], ["O", "2a", 0.4838, 0.8129, 0.6487], ["O", "2a", 0.485, 0.1954, 0.6446]], "relaxed_in": "r²SCAN", "starting_structure": "a measured one from the Crystallography Open Database"}, "values": {"electron_mass_mₑ": 0.46, "electron_masses_by_direction_mₑ": {"along b": 0.45, "across that direction": 0.46}, "electron_density_of_states_mass_mₑ": 0.45, "effective_density_of_conduction_states_at_300_K_per_cm3": 7.6e+18, "conduction_bottom_at": "Γ", "distance_to_the_next_conduction_band_eV": 1.88, "hole_mass_mₑ": 14, "hole_masses_by_direction_mₑ": {"along b": 11, "along c": 14, "normal to the bc plane": 25}, "hole_density_of_states_mass_mₑ": 10, "effective_density_of_valence_states_at_300_K_per_cm3": 8.1e+20, "valence_top_at": "Γ", "distance_to_the_next_valence_band_eV": 0.0}, "ground_state": {"method": "r²SCAN", "program": "dft", "energy_above_hull_meV_per_atom": 3, "magnetic_order": "none"}, "run_times": {"this_property": ["r²SCAN single point with band energies, 6 runs (56 atoms, 16 k-points): from 16 s (bands at 5 k-points) to 5.5 min (bands at 320 k-points) on 16 vCPUs (AMD EPYC), summing to 15 min.", "BoltzTraP2, band interpolation and Boltzmann transport (56 atoms, 17 bands, 336 irreducible k-points): 11 s on 4 vCPUs (AMD EPYC).", "Together these used 4.0 vCPU-hours."]}}